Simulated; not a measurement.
{"formula": "Ag2CdSnSe4", "space_group": "I-42m", "property": "band gap", "method": {"name": "HSE06, without phonons or spin–orbit coupling, but for the values that name the coupling", "program": "dft", "known_error": "In our tests on 80 compounds of Cu or Ag, HSE06 missed the measured gap by 0.35 eV on average, and was usually too narrow."}, "notes": ["The change that spin–orbit coupling makes to the gap is from HSE06 made self-consistent with it.", "The remaining notes are on the crystal's structure and ground state.", "The ground state's two gaps alone don't show whether spin–orbit coupling has inverted the bands."], "caution": "The crystal's structure or ground state is in some doubt; see the notes after the results.", "structure": {"cell": {"a": 5.971, "c": 12.358}, "sites": [["Ag", "4d", 0, 0.5, 0.25], ["Cd", "2a", 0, 0, 0], ["Sn", "2b", 0, 0, 0.5], ["Se", "8i", 0.2422, 0.2422, 0.3759]], "relaxed_in": "r²SCAN+rVV10", "starting_structure": "a calculated one from the Open Quantum Materials Database"}, "values": {"band_gap_eV": 0.71, "gap_type": "direct", "valence_top_at": "Γ", "conduction_bottom_at": "Γ", "least_direct_gap_eV": 0.71, "band_gap_with_spin_orbit_eV": 0.62, "least_direct_gap_with_spin_orbit_eV": 0.62}, "ground_state": {"method": "r²SCAN+rVV10", "program": "dft", "energy_above_hull_meV_per_atom": 14, "band_gap_eV": 0.14, "band_gap_with_spin_orbit_eV": 0.08, "magnetic_order": "none"}, "notes_on_the_results": {"notes": ["The remaining notes are on the crystal's structure and ground state.", "Learned potentials relaxed some other structures of this formula and put them higher, and DFT didn't calculate them, so one may still be lower."]}, "run_times": {"this_property": ["HSE06 single point with band energies, 2 runs (8 atoms, 75 k-points): 50 s (bands at 1 k-point) and 61 s (bands at 3 k-points) on 16 vCPUs (AMD EPYC).", "HSE06 single point (8 atoms, 75 k-points): 24 s on 16 vCPUs (AMD EPYC).", "HSE06+SOC single point (8 atoms, 75 k-points): 3.8 min on 16 vCPUs (AMD EPYC).", "HSE06+SOC single point with band energies (8 atoms, 75 k-points, bands at 3 k-points): 4.3 min on 32 vCPUs (Intel Xeon).", "Together these used 3.9 vCPU-hours."]}}